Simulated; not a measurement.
{"formula": "K2Ca6Si4O15", "space_group": "P2/c", "property": "point defect", "of": {"defect": "interstitial H"}, "method": {"name": "HSE06 supercell at one k-point, with the atoms held where r²SCAN left them after a search in PBEsol, and corrected for its size", "program": "VASP 6.6.1, with our DFT code for the band gap and the permittivities, and pydefect 0.10.1 for the correction", "known_error": "Hydrogen's levels were 0.09 eV from measured ones on average in eight semiconductors, though in wide gaps it came out deep where a shallow state is also seen."}, "notes": ["Charges from +1 to −1 were calculated, in a supercell of 108 atoms whose images lie 9.2 Å apart. There, at one mean-value k-point, away from Γ, VASP relaxed eleven defect structures with PBEsol, and then, with r²SCAN, the best at each charge that the defect held. A relaxation stops, often at its first step in the second functional, once it is predicted to gain under 4 meV more in the first or 8 meV in the second, and that gain is counted. One that runs out of steps may have up to 50 meV left. The size correction (after Kumagai and Oba) uses a static permittivity of 8.8 to 10.5 by axis.", "Only its likeliest places were calculated, so a lower one may have been missed. Only the nearest neighbours are listed, so longer bonds may be left out.", "The remaining notes are on the crystal's structure and ground state.", "The gap in r²SCAN is typically 20 to 30% too narrow, by our tests."], "caution": "Some of these results are doubtful; see the notes after them.", "values": {"host_band_gap_eV": 6.66, "stable_charges": [1, -1], "transition_levels": [{"charges": "+1/-1", "above_valence_band_eV": 4.36, "below_conduction_band_eV": 2.29}]}, "structure": {"cell": {"a": 7.381, "b": 5.544, "c": 17.156, "beta": 90.33}, "sites": [["K", "4g", 0.0265, 0.2474, 0.417], ["Ca", "2e", 0, 0.7034, 0.25], ["Ca", "2f", 0.5, 0.6505, 0.25], ["Ca", "4g", 0.2455, 0.261, 0.5909], ["Ca", "4g", 0.4898, 0.2342, 0.4194], ["Si", "4g", 0.2241, 0.2114, 0.2369], ["Si", "4g", 0.2673, 0.2492, 0.9341], ["O", "2e", 0, 0.2574, 0.25], ["O", "4g", 0.0726, 0.252, 0.8876], ["O", "4g", 0.2464, 0.072, 0.7156], ["O", "4g", 0.2751, 0.0256, 0.9979], ["O", "4g", 0.2732, 0.3903, 0.1646], ["O", "4g", 0.2935, 0.4937, 0.9867], ["O", "4g", 0.3224, 0.3141, 0.3129], ["O", "4g", 0.4473, 0.2075, 0.8806]], "relaxed_in": "r²SCAN", "starting_structure": "a calculated one from the Open Quantum Materials Database"}, "ground_state": {"method": "r²SCAN", "program": "our DFT code", "energy_above_hull_meV_per_atom": 0, "magnetic_order": "none"}, "notes_on_the_results": {"notes": ["VASP then ran HSE06 on three of the defect's structures and on the perfect cell, with the atoms held. Those are the states that were stable in r²SCAN or might become so, and the hybrid hasn't tested any other charge. The valence-band top is the perfect cell's highest level, moved by r²SCAN's step from its k-point to the true top, and the gap of 6.7 eV is HSE06's by our DFT code.", "As the Fermi level rises through the gap, the defect's charge goes from +1 to −1. (+1/−1) lies 4.36 eV above the valence-band top and 2.29 eV below the conduction-band bottom. It takes more than one electron at once (negative U), and there the charge 0 lies 1.06 eV higher.", "Counting from the valence-band top, the study from r²SCAN's energies, in the same gap, has (+1/−1) at 4.25 eV.", "At a charge of +1, it has 1 O at 1.01 Å. At a charge of −1, it has 2 Si at 1.93 Å, 2 O at 2.34 Å and 1 Ca at 2.58 Å.", "HSE06 often makes so wide a gap too narrow, by a few tenths of an eV or, in the widest, by over 2 eV, so levels may lie further from one edge or both than is given, and one just inside the true gap may be missed."]}, "run_times": {"this_property": ["Our DFT code, r²SCAN single point (54 atoms, 12 k-points): 25 s on 4 vCPUs (AMD EPYC).", "Our DFT code, HSE06 single point with band energies (54 atoms, 8 k-points, bands at 3 k-points): 7.2 min on 16 vCPUs (AMD EPYC).", "Our DFT code, r²SCAN single point with band energies (54 atoms, 24 k-points, bands at 4 k-points): 17 s on 16 vCPUs (AMD EPYC).", "Our DFT code, r²SCAN DFPT Γ-point phonons, permittivity and Born charges with their ground state (54 atoms, 12 k-points, further k-points of its own for the field's response): 3.1 min on 16 vCPUs (AMD EPYC).", "pydefect, finite-size charge corrections, 13 runs: 2 to 5 s each on 4 vCPUs, summing to 47 s.", "Its runs, timed or not, include those on the perfect crystal, and the semilocal search for the defect's structures."]}}